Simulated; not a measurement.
{"formula": "Mn13FeSi2O22", "space_group": "P-3m1", "property": "magnetic ground state among collinear orders", "method": {"name": "r²SCAN+U (U = 1.7 eV on Mn and 2.5 eV on Fe)", "program": "dft", "known_error": "On oxides and halides with a U in our tests, it told rightly whether a magnet has a net moment or is an antiferromagnet in 158 of 184, missed measured ordered moments by 0.3 μB on average, and gave an order to 10 of 11 that really have none. Its competing phases and elements may have used any of our builds. Put on one zero, their energies agreed within 0.13 meV per atom in nine of ten, but about one magnetic run in fifty ended in another state."}, "notes": ["The moments are spins alone, and a site's is that within a sphere whose radius is about 0.4 of its atom's shortest bond.", "A label such as Mn1 counts that element's sites, in the structure's order.", "The polarisation is averaged over about 0.1 eV."], "caution": "Some of these results are doubtful; see the notes after them.", "values": {"magnetic_order": "ferrimagnetic", "kind_of_order_is_decided_in_this_method": false, "net_moment_μB_per_formula_unit": 53.0, "magnetisation_T": 1.45, "site_moments_μB": {"Mn1": 4.32, "Mn2": 3.35, "Mn3": 4.2, "Mn4": 3.6, "Fe": -4.01, "O1": 0.08, "O2": 0.06, "O3": -0.1, "O5": 0.08}, "spin_polarisation_at_fermi_level_percent": 100, "whole_band_gap_of_the_insulating_spin_eV": 3.35, "list_of_orders": [{"order": "the ground state's order (spins opposed in none of the Mn2–Mn4 pairs at 3.24 Å, none of the Mn1–Mn4 pairs at 3.25 Å, none of the Mn3–Mn3 pairs at 3.33 Å and all of the Fe–Mn3 pairs at 3.33 Å)", "energy_meV_per_magnetic_atom": -34}, {"order": "spins opposed in none of the Mn2–Mn4 pairs at 3.24 Å, all of the Mn1–Mn4 pairs at 3.25 Å, none of the Mn3–Mn3 pairs at 3.33 Å and all of the Fe–Mn3 pairs at 3.33 Å", "energy_meV_per_magnetic_atom": -31}, {"order": "spins opposed in 1/3 of the Mn2–Mn4 pairs at 3.24 Å, none of the Mn1–Mn4 pairs at 3.25 Å, none of the Mn3–Mn3 pairs at 3.33 Å and all of the Fe–Mn3 pairs at 3.33 Å", "energy_meV_per_magnetic_atom": -26}, {"order": "spins opposed in all of the Mn2–Mn4 pairs at 3.24 Å, all of the Mn1–Mn4 pairs at 3.25 Å, none of the Mn3–Mn3 pairs at 3.33 Å and all of the Fe–Mn3 pairs at 3.33 Å", "energy_meV_per_magnetic_atom": -18.5}, {"order": "parallel spins", "energy_meV_per_magnetic_atom": 0}]}, "structure": {"cell": {"a": 6.668, "c": 11.079}, "sites": [["Mn", "1a", 0, 0, 0], ["Mn", "3e", 0.5, 0, 0], ["Mn", "3f", 0.5, 0, 0.5], ["Mn", "6i", 0.1673, 0.8327, 0.2357], ["Fe", "1b", 0, 0, 0.5], ["Si", "2d", "1/3", "2/3", 0.7357], ["O", "2c", 0, 0, 0.2008], ["O", "2d", "1/3", "2/3", 0.5898], ["O", "6i", 0.1593, 0.8407, 0.4066], ["O", "6i", 0.1945, 0.8055, 0.057], ["O", "6i", 0.4668, 0.5332, 0.7855]], "relaxed_in": "r²SCAN+U (U = 1.7 eV on Mn and 2.5 eV on Fe)", "starting_structure": "a calculated one from the Materials Project"}, "ground_state": {"method": "r²SCAN+U", "program": "dft", "energy_above_hull_meV_per_atom": 59}, "notes_on_the_results": {"notes": ["By their coarse meshes of k-points, the list's energies can be several meV off.", "The magnetic order is undecided, since the lowest states are too close to rank with confidence. One of them has a net moment of 43.0 μB per formula unit, and the values are for another. Spins are parallel out to 3.25 Å, and opposed in all of the Fe–Mn3 pairs at 3.33 Å and in none of the Mn1–Mn2 pairs at 3.33 Å.", "This is the lowest state found from 81 collinear starts. The list's distances and energies, per Mn or Fe atom, are from rougher runs with fewer k-points, on the structure relaxed from parallel spins. With the two compared states relaxed and with the full k-points, this state lies 35 meV per Mn or Fe atom below parallel spins. The list leaves out further states, from −25 up.", "The electrons with a U may settle in several states, and this is the lowest that a search found in this cell.", "It is a half-metal, with its gap in the minority spin.", "The crystal comes out as a metal with its U, which suits insulators: a U favours moments, and an order of charges or orbitals that would open a gap can be missed."]}}